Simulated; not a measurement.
{"formula": "ThIrSi3", "space_group": "I4mm", "property": "phonon-limited electrical resistivity", "method": {"name": "Harmonic phonons and their coupling to the electrons by linear response in PBEsol, with spin–orbit coupling, and then the Boltzmann equation, whose result our own script scales to the converged plasma energy", "program": "dft", "known_error": "In our tests on 16 heavy metals it gave 0.6 to 1.3 times the measured resistivities, and typically 0.85 times."}, "notes": ["The mesh of phonons stands for a supercell 12 Å wide. The electrons' smearing of 0.4 eV, with which the phonons were calculated, can hide a weak charge-density wave. For the sums over the Fermi surface, the phonons and their coupling were interpolated onto a much denser mesh.", "The resistivity that is given without an axis is the inverse of the conductivity's mean over directions, the mean free path is a mean too, and the plasma energy a root mean square.", "In our tests on 19 superconductors, which were without spin–orbit coupling, λ in PBEsol missed the value inferred from experiment by a factor of 1.4 on average.", "It's in PBEsol since we don't run r²SCAN's linear response with spin–orbit coupling."], "caution": "Some of these results are doubtful; see the notes after them.", "values": {"resistivity_300K_microohm_cm": 36, "resistivity_by_axis_300K_microohm_cm": {"a": 30, "c": 60}, "resistivity_rise_300K_percent_per_K": 0.38, "resistivity_77K_microohm_cm": 5.2, "resistivity_of_8nm_wire_along_best_of_three_axes_300K_microohm_cm": 45, "current_weighted_mean_free_path_300K_nm": 6.0, "drude_lifetime_300K_fs": 9.9, "electronic_thermal_conductivity_by_wiedemann_franz_300K_W_per_m_K": 20, "plasma_energy_eV": 3.7, "plasma_energy_by_axis_eV": {"a": 4.1, "c": 2.8}, "root_mean_square_fermi_speed_1e6_m_per_s": 0.49, "states_of_both_spins_at_fermi_level_per_eV_per_atom": 0.38, "electron_phonon_coupling_lambda": 0.46, "transport_electron_phonon_coupling": 0.45, "phonon_energy_below_which_half_of_the_transport_coupling_lies_meV": 18, "phonon_energy_below_which_half_of_the_resistivity_at_77K_lies_meV": 12}, "structure": {"cell": {"a": 4.269, "c": 9.719}, "sites": [["Th", "2a", 0, 0, 0], ["Ir", "2a", 0, 0, 0.3429], ["Si", "2a", 0, 0, 0.5875], ["Si", "4b", 0, 0.5, 0.234]], "relaxed_in": "r²SCAN", "starting_structure": "a calculated one from the Materials Project"}, "ground_state": {"method": "r²SCAN", "program": "dft", "energy_above_hull_meV_per_atom": 0, "magnetic_order": "none"}, "notes_on_the_results": {"notes": ["The values aren't for the structure given, but for the one to which it relaxes again in PBEsol without spin–orbit coupling, where its volume is 1.9% smaller.", "In μΩ cm, the resistivity is 1207 times the transport coupling, λ_tr, over the square of the plasma energy in eV, times 0.93 for how fully 300 K excites the phonons, and times 0.98 for the rest: the current favours the states that scatter least, and the bands change within kT of the Fermi level. The rise with temperature and the value at 77 K are by Ziman's formula, which at 77 K lay 10 to 80% above the full Boltzmann equation in our tests.", "The wire is a square one along a, the best of three directions at right angles, whose walls scatter every electron diffusely. Wires in other directions may differ: in our two tests on cubic metals, they gave up to 7% more in NiAl, and about twice as much in ReO₃.", "The mean free path isn't scaled to the converged plasma energy, and its convergence with the mesh for the Fermi surface wasn't checked. With an eighth of the points on the mesh for the Fermi surface, the resistivity comes out within 1%, and the wire's differs by under 1%. The full mesh's density of states is within 3% of the converged one. The phonons' own mesh wasn't refined. At q = (0.5, 0, 0.5) in the reciprocal axes of the cell that is given, where a distortion would double the primitive cell, the phonons are merely interpolated, so an instability there could be missed."]}, "run_times": {"this_property": ["PBEsol single point, 2 runs (5 atoms): 3 s (128 k-points) and 5 s (1,024 k-points) on 4 vCPUs (AMD EPYC).", "PBEsol relaxation (5 atoms, 432 k-points, 6 steps): 16 s on 4 vCPUs (Intel Xeon).", "PBEsol+SOC DFPT electron–phonon coupling with its ground state, Boltzmann resistivity and Eliashberg equations (5 atoms, 432 k-points, 16-point q-mesh, 8,192-point fine k- and q-mesh): 67 min on 60 vCPUs (AMD EPYC).", "Together these used 67 vCPU-hours."]}}